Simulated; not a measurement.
{"formula": "Ag2CdSnSe2S2", "space_group": "C2", "property": "band gap's change with temperature", "method": {"name": "the non-adiabatic theory of Allen, Heine and Cardona, with r²SCAN's electrons and harmonic phonons from displaced atoms in a supercell", "program": "VASP 6.6.1, with our DFT code for the Born charges and the electronic permittivity; UPET 0.3.1 for the learned potentials; phonopy 4.13.0 to test the phonons; and our own scripts for the force constants, the longest polar waves and Fröhlich's estimate", "known_error": "In our tests on tetrahedral group IV, III–V and II–VI semiconductors, 12 slopes near 300 K were typically 12% off measurement, mostly too gentle, and 15 zero-point shifts 40% off (most against the values in Miglio et al., arXiv:2011.12765), mostly too large in size, but other crystals may err far more: in LiH the method missed nearly all of the gap's measured fall from 0 to 300 K."}, "notes": ["Each shift, and each change of the cell, is from the static crystal, whose atoms are at rest. A band edge's shift is positive upward in energy. The edges' wave vectors are the ground state's, and a real or warm crystal may order its valleys otherwise. Excitons, spin–orbit coupling and the phonons' anharmonicity are left out.", "The phonons were calculated in one supercell, of 64 atoms and with one wave vector for its electrons, and interpolated to a mesh of 16×16×16, with a correction for longer polar waves.", "The interpolation has the atoms' dipoles but not their quadrupoles, which overstates the piezoelectric coupling to sound, and can steepen the gap's fall by a few hundredths of a meV/K.", "The vibrations are calculated without rVV10, in the cell that was relaxed with it.", "Fröhlich's binding, αħω, is what the field of the polar phonons alone would give a carrier at its band edge, and is only for comparison. Its mass is the square of the mean of √m over directions and over the edge's bands, a polar phonon's energy from the edge.", "The remaining notes are on the crystal's structure and ground state.", "r²SCAN+rVV10 puts Cu's and Ag's filled d levels too high, so such a compound's gap is typically 0.6 to 1.1 eV too narrow, and can close."], "caution": "Some of these results are doubtful; see the notes after them.", "structure": {"cell": {"a": 13.42, "b": 5.813, "c": 5.84, "beta": 115.35}, "sites": [["Ag", "4c", 0.2498, 0, 0.2867], ["Cd", "2a", 0, 0.5089, 0], ["Sn", "2b", 0, 0.0143, 0.5], ["Se", "4c", 0.1295, 0.7674, 0.867], ["S", "4c", 0.1168, 0.2491, 0.372]], "relaxed_in": "r²SCAN+rVV10", "starting_structure": "a calculated one from the Open Quantum Materials Database"}, "values": {"slope_at_300_K_meV_per_K": null, "zero_point_shift_meV": null, "shift_at_300_K_meV": null, "change_from_0_to_300_K_meV": null, "band_gap_at_300_K_in_r²SCAN+rVV10_eV": null, "by_vibrations_at_a_fixed_lattice": {"slope_at_300_K_meV_per_K": 0.18, "zero_point_shift_meV": -39, "shift_at_300_K_meV": 30}, "valence_edge_at_a_fixed_lattice": {"at": "Γ", "slope_at_300_K_meV_per_K": -0.13, "zero_point_shift_meV": 21, "shift_at_300_K_meV": -25}, "conduction_edge_at_a_fixed_lattice": {"at": "Γ", "slope_at_300_K_meV_per_K": 0.06, "zero_point_shift_meV": -19, "shift_at_300_K_meV": 5}, "frohlich_coupling": {"hole": 0.67, "electron": 0.25}, "frohlich_binding_meV": {"hole": 17, "electron": 6}, "frohlich_mass_m_e": {"hole": 0.63, "electron": 0.088}, "mean_electronic_permittivity": 8.0, "mean_static_permittivity": 11.1, "mean_polar_phonon_meV": 25, "mean_phonon_meV": 18, "rms_displacement_along_one_axis_pm": {"S": {"0 K": 5.7, "300 K": 15.1}, "Se": {"0 K": 4.9, "300 K": 16.2}, "Ag": {"0 K": 6.2, "300 K": 24.1}, "Cd": {"0 K": 5.0, "300 K": 16.0}, "Sn": {"0 K": 4.1, "300 K": 12.3}}}, "ground_state": {"method": "r²SCAN+rVV10", "program": "our DFT code", "energy_above_hull_meV_per_atom": 20, "band_gap_eV": 0.4, "band_gap_with_spin_orbit_eV": 0.38, "magnetic_order": "none"}, "notes_on_the_results": {"notes": ["The thermal expansion is left out, since in the learned potential PET-OMAD, which relaxes the structure in place of DFT, some modes change so steeply with strain that the approximation fails by 300 K, as it does near a soft mode or in a very anharmonic crystal.", "Taken at face value it gives a mean linear coefficient of −1.6 × 10⁻⁶/K.", "Without the expansion there are no totals, and the values at a fixed lattice aren't those of a real crystal.", "Halving that mesh moves the shifts at 0 and 300 K by 9 and 2 meV, and the slope by 0.03 meV/K.", "The gap is narrower than any on which the supercell's one wave vector has been tested, so that may screen the vibrations wrongly.", "Ag moves so far that anharmonicity, which is left out, probably matters at 300 K.", "In VASP's runs for the vibrations, the gap between the wave vectors of the ground state's edges is 0.43 eV before any shift.", "The real gap of some compounds of Ag or divalent Sn widens with warming. If this is such a crystal, even the slope's sign may be wrong. After our tests, and with our DFT code, this method gave PbTe +0.03 meV/K in all and −0.08 at a fixed lattice, against a measured +0.3 to +0.5 (quoted in arXiv:1809.02643)."]}, "run_times": {"this_property": ["Our DFT code, r²SCAN single point (8 atoms, 200 k-points): 29 s on 4 vCPUs (AMD EPYC).", "Our DFT code, r²SCAN DFPT permittivity and Born charges with their ground state (8 atoms, 200 k-points, further k-points of its own for the field's response): 8 s on one H100 GPU.", "The learned potential PET-OMAD, relaxation, and quasi-harmonic phonons in supercells (8-atom unit cell): 59 s on 4 vCPUs (AMD EPYC).", "Our DFT code, r²SCAN+rVV10 single point with band energies (8 atoms, 120 k-points, bands at 7 k-points): 17 s on 4 vCPUs (AMD EPYC)."]}}